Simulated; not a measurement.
{"series": "CHC* → CH* + C* on Ir(111)", "what_changes": "the layer that covers the face", "about": "These values are gathered from the members' own records, and the series may have further members that aren't given here. A pair of members is compared in the methods that have both. The methods disagree on it if two put it in opposite orders, each by more than any stated margin, and it's otherwise too close to tell if one is within that margin. Signs are counted likewise. A percentage is null where the mean size is within the margin. Agreement between methods doesn't show that they're right.", "quantities": [{"quantity": "the top above the reactants, in eV", "methods_and_checks": ["Plane-wave PAW DFT. rev-vdW-DF2 made the structures and vibrations, from starts that learned potentials proposed, and r²SCAN+rVV10, optB88-vdW and RPBE are single points on those structures. optB88-vdW is close kin to rev-vdW-DF2, so their agreement shows little. RPBE has no dispersion, so it binds large fragments too weakly, to the slab and to each other. A star marks what is adsorbed. Energies are electronic, with no zero-point energy unless they say so. PET-MAD ran with D3 dispersion. A covered cell keeps its whole layer, and no barrier to getting through that is counted. Against 15 barriers of small molecules on Ru, Rh, Ir and NiAl, derived from measurements (three are those of functionals that match molecular beams, one of them RPBE), the mean absolute error was 0.41 eV (46% of the mean size) in rev-vdW-DF2, 0.50 (55%) in r²SCAN+rVV10, 0.35 (39%) in optB88-vdW and 0.16 (18%) in RPBE. On average rev-vdW-DF2 put the 7 from the gas 0.56 eV (77%) too low, the 5 splittings on the surface 0.29 eV (31%) too low and the 3 recombinations 0.28 eV (22%) too high. In rev-vdW-DF2, 29 differences between them of over 0.2 eV (0.87 on average) were 58% off, and 86% had the right sign. So rev-vdW-DF2 missed our pass mark (0.2 eV and 25%, with differences under 50% off and 85% right in sign). RPBE met it. Trends between faces are barely tested. No measured case had a halogen, a precursor or a large ligand, or was on Mo or a silicide. That check is of clean faces. Among spectators only two values were checked, water's binding among O on Ru and CO's barrier to burning among O on Rh (with 0.44 of a layer, against the measured 0.5), and the mean absolute error was 0.18 eV (20% of the mean size) in rev-vdW-DF2, 0.33 (37%) in r²SCAN+rVV10, 0.18 (21%) in optB88-vdW and 0.27 (30%) in RPBE. These are too few for a pass."], "members": [{"member": "none", "note": "The C–C distance is already 2.17 Å in the minimum before this saddle, which is past what counts as a bond.", "rev-vdW-DF2": 0.72, "r²SCAN+rVV10": 0.73, "optB88-vdW": 0.74, "RPBE": 0.76}, {"member": "N*, 6 in the cell, or 5.8 a nm²", "note": "Its own record lists doubts. ", "rev-vdW-DF2": 1.32, "r²SCAN+rVV10": 1.41, "optB88-vdW": 1.37, "RPBE": 1.37}], "agreement": {"margin": 0.05, "all methods but RPBE": {"on_each_member's_sign": {"agree": 2, "disagree": 0}, "on_each_pair's_order": {"agree": 1, "disagree": 0}}, "all methods": {"on_each_member's_sign": {"agree": 2, "disagree": 0}, "on_each_pair's_order": {"agree": 1, "disagree": 0}}, "r²SCAN+rVV10 against rev-vdW-DF2": {"on_each_member's_sign": {"agree": 2, "disagree": 0}, "on_each_pair's_order": {"agree": 1, "disagree": 0}, "mean_difference": 0.05, "mean_absolute_difference_as_percent_of_the_mean_size": 4.9, "mean_absolute_difference_in_changes_between_members_as_percent_of_their_mean_size": 13.3}, "optB88-vdW against rev-vdW-DF2": {"on_each_member's_sign": {"agree": 2, "disagree": 0}, "on_each_pair's_order": {"agree": 1, "disagree": 0}, "mean_difference": 0.035, "mean_absolute_difference_as_percent_of_the_mean_size": 3.4, "mean_absolute_difference_in_changes_between_members_as_percent_of_their_mean_size": 5.0}, "RPBE against rev-vdW-DF2": {"on_each_member's_sign": {"agree": 2, "disagree": 0}, "on_each_pair's_order": {"agree": 1, "disagree": 0}, "mean_difference": 0.045, "mean_absolute_difference_as_percent_of_the_mean_size": 4.4, "mean_absolute_difference_in_changes_between_members_as_percent_of_their_mean_size": 1.7}}}]}